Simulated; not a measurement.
{"formula": "C2H4CdN8O2", "space_group": "P-1", "property": "point defect", "of": {"defect": "N vacancy", "site": ["N", "2i", 0.2407, 0.8852, 0.9976]}, "method": {"name": "DD-RSH-CAM supercell at one k-point, with the atoms held where r²SCAN+rVV10 left them after a search in PBEsol, and corrected for its size", "program": "VASP 6.6.1, with our DFT code for the band gap and the permittivities, and pydefect 0.10.1 for the correction", "known_error": "Seven anion vacancies' levels were 0.2 eV from measured ones on average."}, "notes": ["In our tests on nine oxides of Zn, Cd or main-group metals, DD-RSH-CAM's gap was always wider than the measured one, by 0.7 eV on average. So this gap may be too wide, and levels may lie nearer one edge or both than is given.", "The remaining notes are on the crystal's structure and ground state.", "The gap in r²SCAN+rVV10 is typically 20 to 30% too narrow, by our tests."], "caution": "Some of these results are doubtful; see the notes after them.", "values": {"host_band_gap_eV": 6.53, "stable_charges": [1, 0, -1], "transition_levels": [{"charges": "+1/0", "above_valence_band_eV": 1.57, "below_conduction_band_eV": 4.96}, {"charges": "0/-1", "above_valence_band_eV": 4.33, "below_conduction_band_eV": 2.2}]}, "structure": {"cell": {"a": 6.518, "b": 8.926, "c": 13.06, "alpha": 75.16, "beta": 81.02, "gamma": 68.21}, "sites": [["Cd", "2i", 0.2316, 0.4733, 0.2798], ["Cd", "2i", 0.2362, 0.9959, 0.2104], ["C", "2i", 0.2355, 0.642, 0.0382], ["C", "2i", 0.2417, 0.4796, 0.0364], ["C", "2i", 0.2603, 0.9807, 0.4533], ["C", "2i", 0.2649, 0.8175, 0.4552], ["O", "2i", 0.1465, 0.4175, 0.6959], ["O", "2i", 0.1464, 0.9507, 0.7475], ["O", "2i", 0.3687, 0.1153, 0.812], ["O", "2i", 0.3789, 0.6167, 0.7525], ["N", "2i", 0.2204, 0.6863, 0.13], ["N", "2i", 0.2239, 0.3714, 0.1262], ["N", "2i", 0.2248, 0.8395, 0.1013], ["N", "2i", 0.2369, 0.2378, 0.0945], ["N", "2i", 0.2407, 0.8852, 0.9976], ["N", "2i", 0.2477, 0.1987, 0.4951], ["N", "2i", 0.2479, 0.7627, 0.9553], ["N", "2i", 0.249, 0.0456, 0.5362], ["N", "2i", 0.2557, 0.5755, 0.5], ["N", "2i", 0.2569, 0.2241, 0.3916], ["N", "2i", 0.2622, 0.2637, 0.9905], ["N", "2i", 0.2584, 0.6978, 0.5398], ["N", "2i", 0.266, 0.4158, 0.9514], ["N", "2i", 0.2608, 0.6196, 0.3966], ["N", "2i", 0.2642, 0.0895, 0.362], ["N", "2i", 0.2668, 0.7722, 0.3651], ["H", "2i", 0.1875, 0.9786, 0.67], ["H", "2i", 0.1994, 0.4282, 0.6209], ["H", "2i", 0.228, 0.3051, 0.7341], ["H", "2i", 0.2296, 0.8327, 0.7724], ["H", "2i", 0.315, 0.6276, 0.6864], ["H", "2i", 0.2901, 0.0453, 0.8019], ["H", "2i", 0.3269, 0.5397, 0.8087], ["H", "2i", 0.3243, 0.1335, 0.8847]], "relaxed_in": "r²SCAN+rVV10", "starting_structure": "a measured one from the Crystallography Open Database"}, "ground_state": {"method": "r²SCAN+rVV10", "program": "our DFT code", "energy_above_hull_meV_per_atom": 214, "magnetic_order": "none"}, "notes_on_the_results": {"notes": ["Charges from +3 to −1 were calculated, in a supercell of 136 atoms whose images lie 8.9 Å apart. There, at one mean-value k-point, away from Γ, VASP relaxed 16 defect structures with PBEsol, and then, with r²SCAN+rVV10, the best at each charge that the defect held. A relaxation stops, often at its first step in the second functional, once it is predicted to gain under 4 meV more in the first or 8 meV in the second, and that gain is counted. One that runs out of steps may have up to 50 meV left. The size correction (after Kumagai and Oba) uses a static permittivity of 4.8 to 5.8 by axis. Of three sites it is on the one that is lowest at a charge of +1, by 0.59 and 0.60 eV in PBEsol. Its other charges were started only there, and on another site its levels may differ. Of the 16 sites that N has, only three were calculated.", "VASP then ran DD-RSH-CAM on three of the defect's structures and on the perfect cell, with the atoms held. Those are the states that were stable in r²SCAN or might become so, and the hybrid hasn't tested any other charge. The valence-band top is the perfect cell's highest level, moved by r²SCAN's step from its k-point to the true top, and the gap of 6.5 eV is DD-RSH-CAM's by our DFT code. DD-RSH-CAM's share of exact exchange falls from 100% at short range to 35% at long range, which is the inverse of the crystal's electronic permittivity, and is half way between at 0.3 Å.", "As the Fermi level rises through the gap, the defect's charge goes from +1 to 0, then −1. (+1/0) lies 1.57 eV above the valence-band top and 4.96 eV below the conduction-band bottom. (0/−1) lies 4.33 eV above the valence-band top and 2.20 eV below the conduction-band bottom.", "Counting from the valence-band top, the study from r²SCAN+rVV10's energies, in HSE06's gap of 4.8 eV, has (+1/0) at 0.81 eV; (0/−1) at 3.02 eV. That puts (+1/0) 4.03 eV and (0/−1) 1.83 eV below HSE06's conduction-band bottom.", "At a charge of +1, its 2 nearest N (at first 1.32 Å away) move by 0.2 to 0.5 Å inwards, and two N have formed a bond of 1.54 Å. At a charge of 0, with one unpaired electron and 63% of the atoms' spin on one N and one C, its 2 nearest N (at first 1.32 Å away) move by 0.2 to 0.5 Å inwards, and two N have formed a bond of 1.38 Å. At a charge of −1, its 2 nearest N (at first 1.32 Å away) move by 0.2 to 0.5 Å inwards, and two N have formed a bond of 1.39 Å.", "At a charge of +1, DD-RSH-CAM leaves a force of 2.1 eV/Å, net of any in the perfect cell, on an atom, so that state might gain up to some tenths of an eV by relaxing."]}, "run_times": {"this_property": ["Our DFT code, r²SCAN DFPT permittivity and Born charges with their ground state (68 atoms, 18 k-points, further k-points of its own for the field's response): 60 s on 16 vCPUs (Intel Xeon).", "Our DFT code, RPA@r²SCAN dielectric matrix at one q-point with its ground state (68 atoms, 2 k-points, 2,838 empty bands, 100 eV screening cutoff): 6.4 min on 16 vCPUs (Intel Xeon).", "Our DFT code, DD-RSH-CAM single point (68 atoms, 12 k-points): 4.3 min on 32 vCPUs (Intel Xeon).", "Our DFT code, DD-RSH-CAM's screened stand-in single point with band energies (68 atoms, 12 k-points, bands at 1 k-point): 4.4 min on 32 vCPUs (Intel Xeon).", "Our DFT code, r²SCAN single point, 2 runs (68 atoms): 10 s (18 k-points) and 26 s (72 k-points) on 16 vCPUs (AMD EPYC).", "Our DFT code, r²SCAN single point with band energies, 3 runs (68 atoms): from 19 s (32 k-points, bands at 4 k-points) to 34 s (18 k-points, bands at 70 k-points) on 16 vCPUs, summing to 84 s.", "Our DFT code, HSE06 single point with band energies (68 atoms, 12 k-points, bands at 1 k-point): 3.1 min on 32 vCPUs (Intel Xeon).", "Our DFT code, r²SCAN DFPT Γ-point phonons, permittivity and Born charges with their ground state (68 atoms, 18 k-points, further k-points of its own for the field's response): 3.7 min on 16 vCPUs (AMD EPYC).", "pydefect, finite-size charge corrections, 17 runs: 2 to 4 s each on 4 vCPUs, summing to 49 s.", "Its runs, timed or not, include those on the perfect crystal, and the semilocal search for the defect's structures."]}}